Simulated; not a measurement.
{"formula": "Ag(XeF2)2(PF6)", "space_group": "I4/mcm", "property": "lattice thermal conductivity", "of": {"temperature_K": 300}, "method": {"name": "the phonons' Boltzmann equation with three-phonon, four-phonon and isotope scattering, and wave-like tunnelling between branches, on forces from r²SCAN+rVV10", "program": "The DFT code, phono3py 4.13 and FourPhonon 1.3, with our own scripts for the force constants", "known_error": "In our tests near 300 K, some in PBEsol, crystals that were too anharmonic for this method or had imaginary modes came out at 0.3 to 4 times the measured value."}, "notes": ["An element's sites are numbered in the order in which the structure lists them.", "Wavevectors q are in the reciprocal axes of the conventional cell.", "The values leave out spin–orbit coupling.", "The remaining notes are on the crystal's structure and ground state.", "A measured crystal that otherwise matches it is reported with a distortion to a lower symmetry, which the calculated one lacks.", "r²SCAN+rVV10 puts Cu's and Ag's filled d levels too high, so such a compound's gap is typically 1 to 2 eV too narrow, and can close."], "caution": "Some of these results are doubtful; see the notes after them.", "values": {"conductivity_W_per_m_K": null}, "structure": {"cell": {"a": 8.211, "c": 12.675}, "sites": [["Ag", "4d", 0, 0.5, 0], ["P", "4c", 0, 0, 0], ["Xe", "8e", 0.25, 0.25, 0.25], ["F", "8f", 0, 0, 0.1276], ["F", "16k", 0.0838, 0.1786, 0], ["F", "16l", 0.116, 0.616, 0.1464]], "relaxed_in": "r²SCAN+rVV10", "starting_structure": "a measured one from the Crystallography Open Database"}, "ground_state": {"method": "r²SCAN+rVV10", "program": "dft", "energy_above_hull_meV_per_atom": 0, "magnetic_order": "none"}, "notes_on_the_results": {"notes": ["The conductivity isn't settled, since at 300 K the calculated widths of its phonons are on average 20.5% of their frequencies, counting none as over 100%, and we trust this perturbation theory only up to 8%. Without four-phonon scattering, whose calculated rates are unsure once they are so high, the mean width would be 7.1%. The fitted force constants give no imaginary phonon.", "Much of the heat would pass by tunnelling between modes, which this method overestimates in a crystal of weakly bound layers, chains or molecules. The solution itself came to 0.52 W/(m K), as a mean over directions. That and the figures below may be far off, and count as no values. In our tests, crystals that were too anharmonic mostly came out at 0.4 to 0.9 times their measured conductivities, but CuI at 4 times. The force constants were fitted to the forces in 50 randomly displaced supercells, with Born charges found by perturbation theory with r²SCAN.", "By direction, the solution came to 0.49 W/(m K) in the plane of a and b, and 0.57 along c. The lowest isn't settled, since much of it is tunnelling between modes, which this method overestimates across weakly bound layers or chains.", "The heat capacity is 2.20 MJ/(m³ K). In displacements as large as classical thermal motion's, the cubic forces are 15% of the harmonic ones. The strongest bonds set that figure, which says little of a loosely held atom. Over all the modes, most of which carry little heat, the phonons' widths are on average 20.5% of their frequencies, and would be 7.1% without four-phonon scattering. Four-phonon collisions make 43% of the scattering of those that carry the heat.", "Half of the heat is carried by phonons below 48 cm⁻¹, and nine tenths below 471, in a spectrum that reaches 839 and whose widest gap runs from 563 to 719. Half is carried by free paths of over 0.62 nm, in modes that hold 3.7% of the heat capacity. Half is carried by phonons that are faster than 1.4 km/s, and half by those that live longer than 0.50 ps. These medians follow whichever modes still carry the heat, so more scattering can raise them.", "By frequency, in steps of 50 cm⁻¹ from zero, the shares of the heat are 51, 16, 9, 4, 1, 0, 0, 0, 5 and 10%, with 4% above 500. By branch, counted from the lowest at each wavevector, the first 6 carry 20, 13, 10, 2, 2 and 2%, and the other 78 together 51%.", "These are the 8 modes with the largest shares of the heat on this mesh of 150 wavevectors, each with its number of equivalent wavevectors, its frequency, speed and lifetime, and their joint share: branch 1 at q = (1/5, 0, 0), ×4, 17 cm⁻¹, 2.1 km/s, 3.3 ps, 5.0%; branch 3 at q = (0, 0, 1/3), ×2, 30 cm⁻¹, 3.1 km/s, 2.1 ps, 3.6%; branch 1 at q = (1/5, 0, 1/3), ×8, 15 cm⁻¹, 1.5 km/s, 2.3 ps, 3.3%; branch 2 at q = (1/5, 0, 0), ×4, 17 cm⁻¹, 1.8 km/s, 2.5 ps, 2.7%; branch 3 at q = (1/5, 0, 0), ×4, 23 cm⁻¹, 2.4 km/s, 1.1 ps, 2.1%; branch 2 at q = (1/5, 1/5, 1/3), ×8, 23 cm⁻¹, 1.5 km/s, 1.7 ps, 2.0%; branch 2 at q = (1/5, 0, 1/3), ×8, 22 cm⁻¹, 1.4 km/s, 1.5 ps, 1.9%; branch 1 at q = (2/5, 0, 1/3), ×8, 23 cm⁻¹, 1.7 km/s, 1.2 ps, 1.6%. The modes nearest Γ also stand for the longer waves that the mesh misses, so their shares, and those of the lowest frequencies, depend on the mesh. The four-phonon rates are sampled at random, so the lifetime and share of a mode that is scattered mostly that way can be far off.", "It would be 47% higher without four-phonon scattering, the same with one isotope of each element, and the same by relaxation times, which treat every collision as resisting the flow. Tunnelling between modes gives 74% of it, or 0.38 W/(m K), which is left out of the shares of the heat above. Our own correction for the longest sound waves, which phono3py's mesh samples poorly, gives 3% of the conductivity. In grains of 100 nm, whose walls scatter every phonon, it is 0.52 W/(m K), or 100% as much. That includes 0.38 W/(m K) of tunnelling, which was calculated again with the walls' scattering added to the modes' widths. Of the heat in those grains, tunnelling aside, half is carried below 50 cm⁻¹ and nine tenths below 472, and the lowest three branches carry 42%. Tunnelling isn't calculated again for the mean values without four-phonon scattering and with one isotope of each element, but is held at 0.38 W/(m K).", "By the fitted force constants, the lowest optical mode at Γ is 23 cm⁻¹, with 41% of its kinetic energy on Xe, 38% on Ag and 19% on F (11% on F3); and the lowest mode of the waves that double the cell, at q = (1/2, 0, 1/2), is 26 cm⁻¹, with 44% of its kinetic energy on Xe, 26% on F (13% on F3) and 26% on Ag. Under 40 cm⁻¹ the fit can be off by tens of cm⁻¹, and can hide a weak instability. A mode can be low because its atoms are heavy, so these shares needn't show which atom is held most loosely.", "At 300 K its phonons are strongly damped. Heat then also shifts their frequencies, which is left out, and can change the value by a third or more.", "A separate calculation of its harmonic spectrum, by frozen waves, found no imaginary mode at its own wavevectors.", "The remaining notes are on the crystal's structure and ground state.", "Its volume ends 6% smaller than in the measured structure from which it began. The calculation leaves out thermal and zero-point expansion.", "The crystal's relaxation began in space group I-4c2 with 28 atoms in the primitive cell, and ended within 0.03 Å of the higher symmetry of space group I4/mcm."]}, "run_times": {"this_property": ["Drawing of randomly displaced supercells: 2 s on 4 vCPUs (AMD EPYC).", "r²SCAN+rVV10 single point, 54 runs: from 7 s (84 atoms, 4 k-points) to 66 s (140 atoms, 4 k-points) on 16 vCPUs, summing to 24 min.", "r²SCAN DFPT permittivity and Born charges with their ground state (28 atoms, 75 k-points, further k-points of its own for the field's response): 2.5 min on 16 vCPUs (Intel Xeon).", "phono3py and FourPhonon, phonon Boltzmann transport with three-phonon scattering and randomly sampled four-phonon processes, after a fit of force constants to given forces (28 atoms, 150 three-phonon q-points): 4.2 min on 16 vCPUs (AMD EPYC).", "Together these used 8.2 vCPU-hours."]}}